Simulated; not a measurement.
{"property": "how strain changes a hop's barrier", "host": "zinc-blende BN", "formula": "BN", "defect": "Mg on a site of B paired with a vacancy of B", "symbol": "Mg_B–v_B", "method": "Plane-wave PAW DFT, in a supercell of 256 sites with one k-point away from Γ, Gaussian smearing of 0.01 eV and no symmetry, at 0 K and without vibrations, dispersion or spin–orbit coupling. The starts are the lowest form and the highest saddle of the lowest path for long-range travel that a search with elastic bands had found in r²SCAN, without strain and with an older build. That path keeps the vacancy within 3.7 Å of the guest. r²SCAN relaxed the atoms to 0.005 eV/Å without strain, and to 0.01 at each strain of the series. The saddle, to twice those forces, came from a minimum-mode search that tested its curvature and order once but not its ends, and was mostly followed by relaxations across that mode and our own Newton steps along it. HSE06 and PBEsol each moved the atoms again, without strain. Each method has its own lattice and elastic constants, and its cutoff's middle is 570 eV in r²SCAN, 510 eV in HSE06 and 510 eV in PBEsol. Each relaxed cell was searched for lower electronic states. A strained one starts from the unstrained structure and magnetic order, so another form may come lower under strain. Dipoles come from the stress less the perfect supercell's, averaged over the defect's own symmetry. Charged formation energies have Kumagai and Oba's correction, with r²SCAN's static permittivity and its slope in the strain. Their dipoles take the band edge's own slope, in place of the program's estimated offset. A barrier is a plain difference of energies.", "known_error": "This kind missed its check against measurements. The main methods missed five measured migration volumes, all small, by 93% of their mean size on average. Only one was in a host with a gap, germanium, where r²SCAN has the right sign but over twice the size. No saddle's anisotropy was checked. A migration volume can depend on the supercell's size, mostly in oxides and Ge. In r²SCAN a larger supercell changed 13 of 77 migration volumes by over 10% and 0.5 Å³, with a median of 19% among those. Ten of them were among the 32 in oxides, and two among the five in Ge.", "definitions": "Strain and stress are positive in tension. The conventional cell's a lies along x and its b in the plane of x and y, and tensors are listed as xx, yy, zz, yz, xz and xy. The elastic dipole is minus the formation energy's slope in the strain, with the atoms' chemical potentials fixed. The relaxation volume is that energy's slope in the pressure, where 1 Å³ is 6.24 meV/GPa. It's the crystal's change of volume at a fixed number of sites. An atom's listed neighbours are only its nearest, and may leave out bonds that are over about a tenth longer. So these volumes and the series leave out the new site that a vacancy's atom may take elsewhere, which its formation volume and enthalpy would include. A charged defect's values depend on where its electrons go, and have the Fermi level tied to the valence band's top unless they name the conduction band. Where a strain splits either edge, dipoles and slopes take its mean. The barrier is the saddle's energy over the lowest form's, which needn't lie beside it, and leaves out the defect's formation. The migration dipole is the saddle's less the mean over the lowest form's orientations, and a positive migration volume means that pressure raises the barrier. Under biaxial strain the crystal is a film on the named plane with a free face, and under uniaxial stress a bar along the named direction with free sides, both by linear elasticity. Slopes are for the printed orientation under each equivalent plane or direction. The series takes at each sign the one that lowers the energy most, as if the defect could turn, and does so for the form and the saddle separately, so it gives the easiest copy of this hop, which needn't be enough for long-range travel. The barrier's slopes hold only while a strain splits the lowest form's orientations by less than kT.", "notes": ["The guest and the vacancy have formal charges of one sign, so the pair may not stay together.", "At the charge -4: In the search this pair lay above its separated parts at every Fermi level, so it isn't bound, and would last only while they can't move.", "This charge needn't be the stable one at a given Fermi level.", "The series changes the barrier by more than the margin at which the search met another form. No such rival was strained, so at the larger strains this needn't be the barrier to travel."], "host_crystal": {"space_group": "F-43m", "a_b_c_Å": {"r²SCAN": [3.61, 3.61, 3.61], "HSE06": [3.596, 3.596, 3.596], "PBEsol": [3.606, 3.606, 3.606]}, "volume_per_atom_Å3": {"r²SCAN": 5.88, "HSE06": 5.81, "PBEsol": 5.86}, "bulk_modulus_GPa": {"r²SCAN": 390, "HSE06": 404, "PBEsol": 386}, "elastic_constants_in_r²SCAN_GPa": {"C11": 823, "C12": 174, "C44": 467}, "band_gap_eV": {"r²SCAN": 5.0, "HSE06": 5.8, "PBEsol": 4.29}, "gap_under_pressure_meV_per_GPa": {"r²SCAN": 3.3, "HSE06": 3.3, "PBEsol": 2.7}}, "lowest_form": {"charge": -4, "net_spin_μB": 0, "structure_in_r²SCAN": {"point_group_within_0.04_Å": "mm2", "in_words": "One Mg has 4 N at 1.81 to 1.83 Å, and lies on a site of B, which in the perfect crystal has 4 neighbours at a mean 1.56 Å. A site of B, which in the perfect crystal has 4 neighbours at a mean 1.56 Å, is empty, with 4 N at 1.69 to 1.71 Å from its middle.", "nearest_atoms_Å": ["Mg 0.00 0.00 -1.79", "N -0.97 -0.97 0.81", "N 0.97 0.97 0.81", "N -0.99 0.99 2.78", "N 0.99 -0.99 2.78", "N 1.05 -1.05 -0.76", "N -1.05 1.05 -0.76", "N -1.05 -1.05 -2.87", "N 1.05 1.05 -2.87"]}, "Bader_charges_and_volumes_in_r²SCAN": "Mg +1.67 e and 3.8 Å³; the perfect host's B +2.26 e and 1.5 Å³; the perfect host's N -2.26 e and 10.3 Å³", "elastic_dipole_eV": {"r²SCAN": [36.6, 36.6, 35.2, 0.0, 0.0, 0.1], "HSE06": [37.5, 37.5, 36.0, 0.0, 0.0, -0.3], "PBEsol": [35.1, 35.1, 33.6, 0.0, 0.0, -0.3]}, "relaxation_volume_Å3": {"r²SCAN": 14.8, "HSE06": 14.7, "PBEsol": 14.3}, "relaxation_volume_with_the_Fermi_level_at_the_conduction_band_Å3": {"r²SCAN": 12.7, "HSE06": 12.5, "PBEsol": 12.6}}, "saddle": {"charge": -4, "net_spin_μB": 0, "structure_in_r²SCAN": {"point_group_within_0.04_Å": "1", "in_words": "One Mg has 4 N at 1.80 to 1.88 Å, and lies on a site of B, which in the perfect crystal has 4 neighbours at a mean 1.56 Å. One B lies between the sites, with 1 N at 1.39 Å and 1 N at 1.63 Å. A site of B, which in the perfect crystal has 4 neighbours at a mean 1.56 Å, is empty, with 4 N at 1.55 to 1.73 Å from its middle. A site of B, which in the perfect crystal has 4 neighbours at a mean 1.56 Å, is empty, with 4 N at 1.64 to 1.71 Å from its middle. The host's other largest moves are N by 0.37 Å.", "nearest_atoms_Å": ["Mg -0.56 -1.95 0.10", "B 0.09 0.58 -0.25", "N 0.20 0.67 1.13", "N 0.27 -0.83 -1.05", "N -1.54 0.60 -0.89", "N 0.33 2.46 -0.91", "N -1.66 2.57 1.07", "N 2.10 -1.22 1.08", "N 2.11 0.81 -0.93", "N 0.39 -3.08 1.15", "N -1.71 -0.98 1.14", "N -1.69 -3.03 -0.95"]}, "Bader_charges_and_volumes_in_r²SCAN": "Mg +1.68 e and 3.9 Å³; B +2.16 e and 2.0 Å³", "elastic_dipole_eV": {"r²SCAN": [32.9, 29.5, 50.8, -8.4, -2.6, -1.2], "HSE06": [33.3, 29.9, 51.6, -8.4, -2.4, -1.3], "PBEsol": [31.0, 27.5, 48.5, -7.8, -2.3, -1.4]}, "relaxation_volume_Å3": {"r²SCAN": 15.5, "HSE06": 15.2, "PBEsol": 14.8}, "relaxation_volume_with_the_Fermi_level_at_the_conduction_band_Å3": {"r²SCAN": 13.3, "HSE06": 13.0, "PBEsol": 13.1}}, "hop": {"largest_moves_between_its_ends": "B by (1.8, -1.7, 0.0) Å", "barrier_eV": {"r²SCAN": 3.19, "HSE06": 3.21, "PBEsol": 2.97}, "migration_dipole_eV": {"r²SCAN": [-3.1, -6.6, 14.7, -8.4, -2.6, -1.2], "HSE06": [-3.6, -7.1, 14.6, -8.4, -2.4, -1.3], "PBEsol": [-3.5, -7.0, 14.0, -7.8, -2.3, -1.4]}, "migration_volume_Å3": {"r²SCAN": 0.7, "HSE06": 0.5, "PBEsol": 0.5}, "slopes_of_the_barrier": {"meV_per_%_of_biaxial_strain": {"(0 0 1)": {"r²SCAN": 159, "HSE06": 171, "PBEsol": 169}, "(0 1 0)": {"r²SCAN": -144, "HSE06": -141, "PBEsol": -137}, "(1 0 0)": {"r²SCAN": -94, "HSE06": -91, "PBEsol": -86}}, "meV_per_%_of_strain_under_uniaxial_stress": {"[1 1 0]": {"r²SCAN": 92, "HSE06": 99, "PBEsol": 100}, "[1 -1 0]": {"r²SCAN": 68, "HSE06": 74, "PBEsol": 72}, "[1 0 -1]": {"r²SCAN": -98, "HSE06": -95, "PBEsol": -92}, "[0 1 1]": {"r²SCAN": 36, "HSE06": 37, "PBEsol": 33}, "[0 1 -1]": {"r²SCAN": -131, "HSE06": -130, "PBEsol": -120}, "[1 0 1]": {"r²SCAN": -46, "HSE06": -47, "PBEsol": -46}}}, "classical_rates_with_an_assumed_prefactor_of_1e13_per_s": {"at_400_°C": {"log10_of_hops_per_s": {"r²SCAN": -10.9, "HSE06": -11.1, "PBEsol": -9.2}, "factor_at_1_GPa_of_pressure": {"r²SCAN": 0.93, "HSE06": 0.95, "PBEsol": 0.95}, "range_of_the_methods_in_decades": 1.8}}}, "agreement_of_the_methods": "Each of the defect's volumes and slopes has 3 methods. Of the 14 that aren't close to zero, they agree on every sign, and their range is a median 7% of the largest size.", "series_in_r²SCAN": {"hydrostatic_pressure": {"volume_change_%": [-1.5, 0.0, 1.5], "pressure_GPa": [6.04, 0.0, -5.69], "lowest_form": {"mean_distance_from_Mg_to_its_4_nearest_N_Å": [1.812, 1.821, 1.83], "mean_distance_from_an_empty_site_of_B_to_its_neighbours_Å": [1.686, 1.702, 1.717]}, "saddle": {"mean_distance_from_Mg_to_its_4_nearest_N_Å": [1.824, 1.833, 1.842], "mean_distance_from_an_empty_site_of_B_to_its_neighbours_less_any_that_has_left_its_site_Å": [1.65, 1.663, 1.676]}, "barrier_eV": [3.213, 3.19, 3.163]}, "biaxial_strain_on_(0 0 1)_unless_another_is_named": {"strain_%": [-2.0, -1.0, 0.0, 1.0, 2.0], "stress_GPa": [-19.91, -9.59, 0.0, 8.9, 17.17], "volume_change_per_unit_strain": 1.58, "lowest_form": {"plane": ["(0 1 0)", "(0 1 0)", null, "(0 0 1)", "(0 0 1)"], "mean_distance_from_Mg_to_its_4_nearest_N_Å": [1.803, 1.812, 1.821, 1.831, 1.841], "mean_distance_from_an_empty_site_of_B_to_its_neighbours_Å": [1.67, 1.686, 1.702, 1.718, 1.735]}, "saddle": {"plane": ["(0 0 1)", "(0 0 1)", null, "(0 1 0)", "(0 1 0)"], "mean_distance_from_Mg_to_its_4_nearest_N_Å": [1.816, 1.824, 1.833, 1.842, 1.853], "mean_distance_from_an_empty_site_of_B_to_its_neighbours_less_any_that_has_left_its_site_Å": [1.637, 1.651, 1.663, 1.677, 1.692]}, "barrier_eV": [2.864, 3.032, 3.19, 3.054, 2.903]}, "uniaxial_stress_along_[1 1 0]_unless_another_is_named": {"strain_%": [-1.0, 0.0, 1.0], "stress_GPa": [-9.6, 0.0, 8.99], "volume_change_per_unit_strain": 0.79, "lowest_form": {"direction": ["[1 0 -1]", null, "[1 1 0]"], "mean_distance_from_Mg_to_its_4_nearest_N_Å": [1.817, 1.821, 1.826], "mean_distance_from_an_empty_site_of_B_to_its_neighbours_Å": [1.694, 1.702, 1.71]}, "saddle": {"direction": ["[1 1 0]", null, "[0 1 -1]"], "mean_distance_from_Mg_to_its_4_nearest_N_Å": [1.829, 1.833, 1.84], "mean_distance_from_an_empty_site_of_B_to_its_neighbours_less_any_that_has_left_its_site_Å": [1.657, 1.663, 1.671]}, "barrier_eV": [3.099, 3.19, 3.062]}}, "run_times": ["r²SCAN relaxation and search for lower states of the perfect supercell, in the DFT code (256 atoms): 100 s on 8 vCPUs (AMD EPYC).", "r²SCAN relaxation and search for lower states, in the DFT code (255 atoms): 464 s on 8 vCPUs (Intel Xeon).", "r²SCAN relaxations and searches for lower states under strain of the perfect supercell, in the DFT code, 6 runs (256 atoms): 153 to 380 s each on 8 vCPUs (AMD EPYC).", "r²SCAN relaxations and searches for lower states under strain, in the DFT code (255 atoms): 1,314 s on 8 vCPUs (AMD EPYC 9755).", "r²SCAN saddle search and search for lower states, in the DFT code (255 atoms): 664 s on 8 vCPUs (AMD EPYC).", "r²SCAN saddle searches and searches for lower states under strain, in the DFT code (255 atoms): 2,053 s on 8 vCPUs (AMD EPYC 9755).", "HSE06 relaxation and search for lower states of the perfect supercell, in the DFT code (256 atoms): 29 s on one H200.", "HSE06 relaxation and search for lower states, in the DFT code (255 atoms): 28 s on one H100.", "HSE06 saddle search and search for lower states, in the DFT code (255 atoms): 36 s on one H100.", "PBEsol relaxation and search for lower states of the perfect supercell, in the DFT code (256 atoms): 63 s on 8 vCPUs (AMD EPYC).", "PBEsol relaxation and search for lower states, in the DFT code (255 atoms): 98 s on 8 vCPUs (AMD EPYC 9755).", "PBEsol saddle search and search for lower states, in the DFT code (255 atoms): 128 s on 8 vCPUs (AMD EPYC 9755)."]}